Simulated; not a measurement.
{"formula": "GeSb2Te4", "space_group": "R3m", "property": "point defect", "of": {"defect": "interstitial Sb"}, "method": {"name": "r²SCAN+rVV10 supercell at one k-point, searched from several starting structures in PBEsol, corrected for its size, and set against HSE06's band edges", "program": "VASP 6.6.1, with our DFT code for the band edges and the permittivity, and pydefect 0.10.1 for the correction", "known_error": "This sort of defect wasn't checked systematically, but donors' levels deeper than 0.1 eV were 0.4 eV from measured ones on average, and anion vacancies' 0.6 eV; formation energies were 0.5 eV off for Schottky and Frenkel pairs, nearly all in halides, and a like calculation of neutral oxygen vacancies was 0.8 eV off."}, "notes": ["Charges from +3 to +1 were calculated, in a supercell of 49 atoms whose images lie 11.2 Å apart. There, at one mean-value k-point, away from Γ, VASP relaxed eleven defect structures with PBEsol, and then, with r²SCAN+rVV10, the best at each charge that the defect held. A relaxation stops, often at its first step in the second functional, once it is predicted to gain under 4 meV more in the first or 8 meV in the second, and that gain is counted. One that runs out of steps may have up to 50 meV left. The size correction (after Kumagai and Oba) uses a static permittivity of 23 to 141 by axis, from our DFT code's perturbation theory with r²SCAN. That functional gives this crystal a direct gap of only 0.33 eV, so the permittivity is a rough one, from a coarse k-mesh that avoids the points of high symmetry.", "The remaining notes are on the crystal's structure and ground state.", "Without spin–orbit coupling, a narrow gap in r²SCAN+rVV10 of a compound of Sb, Te, Hg or Tl can be too wide as well as too narrow.", "With spin–orbit coupling a gap in r²SCAN+rVV10 is usually too narrow, so it needn't be nearer the real one than the gap without."], "caution": "Some of these results are doubtful; see the notes after them.", "values": {"host_band_gap_eV": 0.4, "stable_charges": [3, 2, 1, 0], "further_charges_may_be_stable": true, "transition_levels": [{"charges": "+3/+2", "above_valence_band_eV": 0.25, "below_conduction_band_eV": 0.15}, {"charges": "+2/+1", "above_valence_band_eV": 0.26, "below_conduction_band_eV": 0.14}, {"charges": "+1/0", "above_valence_band_eV": 0.4, "below_conduction_band_eV": 0.0, "kind": "shallow donor"}], "formation_energy_with_fermi_level_at_valence_band_top_eV": {"+3": 1.03, "+2": 1.28, "+1": 1.54, "0": 1.94}, "formation_energy_with_fermi_level_in_mid_gap_eV": 1.64, "growth_for_these_energies": {"favours_the_defect": "most", "chemical_potentials_from_elements_at_0_K_eV": {"Sb": -0.11}, "in_equilibrium_with": ["the phases into which the crystal would decompose, in its place", "elemental Ge", "solid GeSbTe₃ (structure by analogy)", "solid GeSb₆Te₁₀ (structure by analogy)"]}, "unpaired_electrons": {"+3": 0, "+2": 1, "+1": 0}, "capture_of_a_carrier": {"charge_before": 2, "captures": "hole", "zero_phonon_line_eV": 0.25, "relaxation_energy_eV": 0.13, "mean_phonon_energy_meV": null, "huang_rhys_factor": null, "classical_barrier_to_nonradiative_capture_eV": null, "emission_peak_if_radiative_eV": null, "emission_width_at_300_K_eV": null}}, "structure": {"cell": {"a": 4.223, "c": 42.779}, "sites": [["Ge", "3a", 0, 0, 0], ["Sb", "3a", 0, 0, 0.2422], ["Sb", "3a", 0, 0, 0.4816], ["Te", "3a", 0, 0, 0.1081], ["Te", "3a", 0, 0, 0.3663], ["Te", "3a", 0, 0, 0.6164], ["Te", "3a", 0, 0, 0.8624]], "relaxed_in": "r²SCAN+rVV10", "starting_structure": "a calculated one from the Materials Project"}, "ground_state": {"method": "r²SCAN+rVV10", "program": "our DFT code", "energy_above_hull_meV_per_atom": 17, "magnetic_order": "none"}, "notes_on_the_results": {"notes": ["Aligned by the mean electrostatic potential, HSE06's valence-band top lies 0.06 eV below r²SCAN+rVV10's, and its conduction-band bottom 0.08 eV above r²SCAN+rVV10's, whose gap is 0.26 eV with the supercell's settings. Spin–orbit coupling is left out, and may narrow that gap by up to a few tenths of an eV. Unless it is said below, a deep level stays put while those edges move, so its depth changes by that edge's shift.", "The level (+1/0) is shallow: no supercell had that charge, and a hydrogen-like model with a calculated band mass of 0.32 free-electron masses binds it by under 0.01 eV.", "At a charge of +3, it has 6 Te at 2.98 to 3.05 Å. At a charge of +2, with one unpaired electron and 54% of the atoms' spin on two Sb and one Ge, it has 6 Te at 2.97 to 3.05 Å. At a charge of +1, it has 6 Te at 2.95 to 3.09 Å.", "These energies put the crystal 17 meV per atom above its competing phases of other formulas, which is within the functional's error, so it is taken as level with them, which narrows the chemical potentials' range or fixes them. From its element at 0 K, whatever else that would form, it costs 0.11 eV less.", "At a charge of +2 the defect can capture a hole from the valence-band top, which frees 0.25 eV. The atoms then move, by 2.2 amu^½ Å in mass-weighted distance, and give 0.13 eV to phonons, so the emission peaks at 0.11 eV. Of that relaxation, 0.07 eV is the correction for the cell's size, mostly for the ions' polarisation beyond it. The motion and its forces are only those within the cell. They relax too little within the cell for the phonons' energy to be told from noise, but by a classical estimate the band is 0.20 eV wide at half its height at 300 K. As it came, that energy is 14 meV, for a Huang–Rhys factor of 9.8, which is only for information. The two states' parabolas cross 0.02 eV up, which is the classical barrier to capture without light. Any error in HSE06's gap passes into these energies. With so little relaxation the barrier can't be told from noise either. By these energies so much of what the capture frees goes to phonons that it would hardly give light, so its peak and width are only for information. In our tests in GaN, this method's emission peaks were 0.15 to 0.9 eV too low.", "No run was made at a charge of 0, so a deeper state there isn't ruled out. No run was made at a negative charge, since the search stops where PBEsol shows no level of the defect's own for more electrons, so such a state isn't ruled out. That near the valence-band top, and at so high a charge, (+3/+2) and (+2/+1) may not lie in the gap at all, given the error of the correction for the cell's size. The search stops at a charge of +3, though the defect has more electrons to lose. So a level may be missing, and the formation energy too high where the Fermi level is low.", "The charge +2 is stable by only 0.01 eV, which is within this method's error, so it may not be stable at all. Each charge's spin was chosen at a k-point that splits degenerate levels, and in PBEsol unless another came close there, so a higher one may be the true one. Only its likeliest places were calculated, so a lower one may have been missed. Only the nearest neighbours are listed, so longer bonds may be left out.", "The remaining notes are on the crystal's structure and ground state.", "The crystal's relaxation moved far from the starting structure.", "Another structure of this formula, one from Alexandria in space group R-3m, lies 9 meV per atom below the crystal."]}, "run_times": {"this_property": ["Our DFT code, r²SCAN single point, 2 runs (7 atoms): 5 s (49 k-points) and 11 s (196 k-points) on 4 vCPUs (AMD EPYC).", "Our DFT code, r²SCAN single point with band energies, 7 runs (7 atoms): from 9 s (100 k-points, bands at 4 k-points) to 18 s (121 k-points, bands at 88 k-points) on 4 vCPUs (AMD EPYC), summing to 84 s.", "Our DFT code, HSE06 single point with band energies, 2 runs (7 atoms, 100 k-points): 30 min (bands at 3 k-points) and 34 min (bands at 5 k-points) on 16 vCPUs (AMD EPYC).", "Our DFT code, r²SCAN DFPT permittivity and Born charges with their ground state (7 atoms, 49 k-points): 7.0 min on 4 vCPUs (AMD EPYC).", "Our DFT code, r²SCAN DFPT Γ-point phonons with their ground state (7 atoms, 49 k-points): 7.3 min on 16 vCPUs (AMD EPYC).", "pydefect, finite-size charge corrections, 16 runs: 2 to 3 s each on 4 vCPUs, summing to 44 s.", "Its runs, timed or not, include those on the perfect crystal, and any on an element, but not those behind its hull of competing phases."]}}